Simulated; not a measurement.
{"material": "amorphous Ta₀.₇Lu₀.₃O₂.₂ on SiGe", "family": "amorphous insulators on silicon, germanium and other cubic channels", "design": {"channel": "SiGe", "host": "Ta", "guest": "Lu", "share": 0.3, "nitrogen": 0}, "what": "one cell of amorphous Ta₀.₇Lu₀.₃O₂.₂", "formula": "Lu9Ta21O66", "method": "Quenched from the melt with the learned potential PET-MAD, which also gave the vibrations, and relaxed with its cell in r²SCAN (our DFT code). The gap with vibrations is from one snapshot, so its difference from the gap at rest is noisy. A gap is at Γ. It passes over one filled level for every 20 anions, and up to as many empty ones that are spread over fewer than ten atoms. The optical permittivity is from r²SCAN in VASP.", "check_against_measurements": {"summary": "This method failed its check, against internal photoemission from one group on 12 channels and photoemission from seven groups on silicon. Between channels, a change in the insulator's conduction edge over the channel's valence edge was 0.68 eV off (root mean square), where 0.5 was allowed and predicting no change gives 0.70. A change of insulator was 0.69 eV off for electrons, against 0.64, and 0.87 for holes, against 0.92. Without silica, both were about twice as far off as predicting no change. Against internal photoemission, the conduction edges of insulators other than silica lay 0.5 eV too low on silicon, on average, and 0.5 eV too high on germanium. Barriers for holes were 0.7 eV too high on average, and Al₂O₃'s and HfO₂'s on silicon 0.9 to 2.3 eV too high. Nine of the alloy channels weren't compared, SiGe among them. The channel's gap, which the barrier for electrons subtracts, is unchecked, as are the density, the permittivity and the bonds.", "properties": {}}, "caveats": ["By our own rule, a cell is partly crystallised if its cations' strongest Bragg peak is over half a perfect crystal's. Glassy ones have 0.15 to 0.4 of it, and some lie between.", "The hybrid's gaps of these glasses can miss those of real films by about 2 eV either way. Silica's is 9.9 eV against a measured 8.9 (Afanas'ev and Stesmans, 2000)."], "quench_ps": 13.8, "partly_crystallised": false, "density_g_cm3": 7.991, "optical_permittivity_zz": 3.968, "gap_ev": {"r2scan": 4.015, "hse06": 5.127, "dielectric_dependent_pbe0": 5.912, "dielectric_dependent_pbe0_with_vibrations": 5.5}, "cations": {"Lu": {"anions_around": 6.667, "median_bond_angstrom": 2.236}, "Ta": {"anions_around": 5.667, "median_bond_angstrom": 1.961}}, "largest_force_left_ev_angstrom": 0.05, "structure_from_learned_potential": {"lattice_angstrom": [[11.029, 0.0, 0.0], [0.0, 11.029, 0.0], [0.0, 0.0, 11.029]], "sites_fractional": [["Lu", 0.3369, 0.9494, 0.8627], ["O", 0.784, 0.1564, 0.0844], ["O", 0.8944, 0.8774, 0.2915], ["O", 0.7842, 0.2101, 0.8161], ["Ta", 0.8204, 0.7747, 0.5763], ["Ta", 0.6701, 0.1698, 0.9434], ["Ta", 0.0802, 0.6326, 0.4835], ["Ta", 0.1014, 0.971, 0.6072], ["O", 0.3265, 0.1653, 0.8792], ["O", 0.9169, 0.4651, 0.8863], ["O", 0.6033, 0.7143, 0.0601], ["Ta", 0.4718, 0.7956, 0.1301], ["O", 0.7272, 0.5224, 0.2686], ["O", 0.1296, 0.3243, 0.8972], ["O", 0.4581, 0.8855, 0.9928], ["Ta", 0.1674, 0.2951, 0.5588], ["Ta", 0.5219, 0.1237, 0.2324], ["O", 0.9894, 0.8298, 0.5697], ["Lu", 0.7127, 0.8206, 0.9046], ["O", 0.698, 0.3833, 0.0104], ["O", 0.5717, 0.8457, 0.7685], ["O", 0.5988, 0.78, 0.2738], ["O", 0.4803, 0.9229, 0.4603], ["O", 0.8929, 0.892, 0.8792], ["O", 0.1788, 0.1374, 0.6235], ["Lu", 0.2273, 0.5692, 0.7844], ["O", 0.7938, 0.7228, 0.7266], ["O", 0.1297, 0.5067, 0.1646], ["Ta", 0.651, 0.2755, 0.6704], ["Lu", 0.3871, 0.329, 0.7911], ["Lu", 0.9621, 0.2894, 0.8068], ["O", 0.481, 0.5681, 0.3977], ["O", 0.8696, 0.3768, 0.389], ["O", 0.3433, 0.7341, 0.8215], ["Lu", 0.1814, 0.354, 0.2799], ["Lu", 0.7565, 0.7074, 0.181], ["O", 0.2038, 0.0041, 0.9912], ["Ta", 0.4869, 0.6771, 0.7538], ["O", 0.3492, 0.4347, 0.2016], ["O", 0.388, 0.9822, 0.6834], ["Ta", 0.7702, 0.5115, 0.4315], ["O", 0.0213, 0.122, 0.9112], ["O", 0.983, 0.9915, 0.1161], ["O", 0.2013, 0.2325, 0.1327], ["O", 0.3449, 0.6814, 0.0991], ["O", 0.1068, 0.7313, 0.3482], ["Ta", 0.5141, 0.7277, 0.4159], ["O", 0.6573, 0.4241, 0.5136], ["O", 0.9079, 0.6069, 0.5087], ["O", 0.1214, 0.4782, 0.4431], ["O", 0.9545, 0.6707, 0.1767], ["O", 0.605, 0.1013, 0.6573], ["Ta", 0.3276, 0.951, 0.3532], ["O", 0.929, 0.4065, 0.1208], ["Ta", 0.0357, 0.9456, 0.9409], ["Ta", 0.1844, 0.1837, 0.9751], ["O", 0.0844, 0.806, 0.0435], ["O", 0.9686, 0.0626, 0.5451], ["O", 0.3772, 0.1183, 0.3412], ["O", 0.5633, 0.2634, 0.8345], ["O", 0.1842, 0.9322, 0.2559], ["O", 0.1633, 0.6553, 0.6247], ["O", 0.6586, 0.0136, 0.909], ["O", 0.7258, 0.4237, 0.7416], ["O", 0.4381, 0.9586, 0.2064], ["Ta", 0.7423, 0.4969, 0.8963], ["O", 0.1273, 0.9293, 0.7745], ["Ta", 0.0471, 0.832, 0.2106], ["Lu", 0.4775, 0.3789, 0.427], ["Ta", 0.9855, 0.5467, 0.0503], ["O", 0.6604, 0.0345, 0.2665], ["Ta", 0.9143, 0.2083, 0.4649], ["O", 0.1316, 0.5771, 0.955], ["O", 0.3438, 0.4607, 0.9339], ["O", 0.9944, 0.3077, 0.6125], ["Ta", 0.5415, 0.9503, 0.6276], ["O", 0.7709, 0.2235, 0.5558], ["O", 0.2949, 0.3244, 0.4443], ["Ta", 0.8201, 0.0115, 0.1911], ["O", 0.533, 0.1686, 0.0721], ["O", 0.4952, 0.7356, 0.5906], ["O", 0.2205, 0.9292, 0.4965], ["O", 0.2238, 0.3921, 0.6867], ["O", 0.0789, 0.2401, 0.4062], ["O", 0.6159, 0.6166, 0.8543], ["Lu", 0.7775, 0.3247, 0.2022], ["O", 0.7045, 0.6826, 0.4637], ["O", 0.7607, 0.8876, 0.0925], ["Ta", 0.2822, 0.5259, 0.0784], ["O", 0.7166, 0.903, 0.5652], ["O", 0.4178, 0.5287, 0.7184], ["O", 0.5833, 0.2734, 0.298], ["O", 0.863, 0.153, 0.3085], ["O", 0.3714, 0.7764, 0.3228], ["O", 0.8195, 0.6282, 0.9997], ["O", 0.4915, 0.3085, 0.6157]]}, "structure_after_r2scan": {"lattice_angstrom": [[11.39, -0.061, -0.14], [-0.061, 10.747, 0.29], [-0.14, 0.29, 10.927]], "sites_fractional": [["Lu", 0.3132, 0.9661, 0.8435], ["O", 0.7929, 0.1615, 0.0851], ["O", 0.9115, 0.8927, 0.308], ["O", 0.7815, 0.1986, 0.8164], ["Ta", 0.8191, 0.7588, 0.5893], ["Ta", 0.6757, 0.1726, 0.9484], ["Ta", 0.0697, 0.6233, 0.4908], ["Ta", 0.0961, 0.9584, 0.6055], ["O", 0.3148, 0.1797, 0.8644], ["O", 0.9276, 0.4874, 0.8943], ["O", 0.6039, 0.7408, 0.0355], ["Ta", 0.4727, 0.8063, 0.1078], ["O", 0.7174, 0.5169, 0.2682], ["O", 0.1196, 0.3491, 0.8617], ["O", 0.4339, 0.9085, 0.9778], ["Ta", 0.1694, 0.2886, 0.5606], ["Ta", 0.5291, 0.1129, 0.2367], ["O", 0.9826, 0.814, 0.5756], ["Lu", 0.7288, 0.8314, 0.8983], ["O", 0.7185, 0.3879, 0.0031], ["O", 0.5804, 0.8373, 0.7725], ["O", 0.5833, 0.7608, 0.263], ["O", 0.4958, 0.9296, 0.4519], ["O", 0.8963, 0.9115, 0.8606], ["O", 0.1746, 0.1235, 0.6298], ["Lu", 0.2219, 0.5493, 0.7905], ["O", 0.7939, 0.692, 0.7435], ["O", 0.1348, 0.5277, 0.1748], ["Ta", 0.6587, 0.2726, 0.6672], ["Lu", 0.4064, 0.3367, 0.7831], ["Lu", 0.9421, 0.3101, 0.796], ["O", 0.4851, 0.5567, 0.4126], ["O", 0.8679, 0.3791, 0.3902], ["O", 0.3397, 0.7325, 0.8238], ["Lu", 0.1712, 0.3537, 0.28], ["Lu", 0.7441, 0.7, 0.1718], ["O", 0.1915, 0.0208, 0.9814], ["Ta", 0.4795, 0.6791, 0.7629], ["O", 0.3444, 0.4291, 0.2146], ["O", 0.4014, 0.9811, 0.6767], ["Ta", 0.7647, 0.5068, 0.4337], ["O", 0.0159, 0.1409, 0.9024], ["O", 0.9834, 0.9967, 0.1141], ["O", 0.1858, 0.2654, 0.1084], ["O", 0.3577, 0.6794, 0.1038], ["O", 0.1009, 0.732, 0.3578], ["Ta", 0.5099, 0.7224, 0.417], ["O", 0.6599, 0.4083, 0.5174], ["O", 0.9024, 0.5926, 0.5165], ["O", 0.1189, 0.4706, 0.4483], ["O", 0.9423, 0.6768, 0.1889], ["O", 0.6139, 0.0991, 0.6523], ["Ta", 0.321, 0.9464, 0.3532], ["O", 0.9382, 0.4194, 0.1332], ["Ta", 0.0299, 0.9572, 0.9435], ["Ta", 0.175, 0.2075, 0.9535], ["O", 0.0694, 0.8021, 0.0432], ["O", 0.9662, 0.0531, 0.5502], ["O", 0.3801, 0.117, 0.3307], ["O", 0.5762, 0.2729, 0.8321], ["O", 0.1884, 0.9282, 0.2471], ["O", 0.1533, 0.6465, 0.6314], ["O", 0.6533, 0.0121, 0.9237], ["O", 0.7608, 0.4193, 0.7377], ["O", 0.4371, 0.9486, 0.2079], ["Ta", 0.7532, 0.5122, 0.8834], ["O", 0.1227, 0.9204, 0.7761], ["Ta", 0.0419, 0.8341, 0.2151], ["Lu", 0.4671, 0.3609, 0.4173], ["Ta", 0.9913, 0.5639, 0.0549], ["O", 0.6669, 0.0188, 0.2621], ["Ta", 0.9167, 0.2086, 0.4698], ["O", 0.139, 0.5802, 0.962], ["O", 0.3388, 0.4534, 0.9419], ["O", 0.0022, 0.3065, 0.6095], ["Ta", 0.5473, 0.9449, 0.6227], ["O", 0.7864, 0.221, 0.5694], ["O", 0.2883, 0.3105, 0.4413], ["Ta", 0.8245, 0.0129, 0.1996], ["O", 0.5427, 0.1725, 0.077], ["O", 0.4994, 0.7389, 0.5941], ["O", 0.2164, 0.9314, 0.4939], ["O", 0.2414, 0.3827, 0.6771], ["O", 0.0746, 0.232, 0.4054], ["O", 0.6025, 0.59, 0.856], ["Lu", 0.7837, 0.33, 0.2011], ["O", 0.7064, 0.6793, 0.468], ["O", 0.778, 0.8853, 0.0985], ["Ta", 0.282, 0.5255, 0.0828], ["O", 0.725, 0.8933, 0.5821], ["O", 0.41, 0.5319, 0.7162], ["O", 0.5889, 0.2608, 0.3057], ["O", 0.8575, 0.1561, 0.3133], ["O", 0.3582, 0.7692, 0.3581], ["O", 0.8175, 0.6409, 0.9987], ["O", 0.4962, 0.3024, 0.6124]]}, "run_times": ["r²SCAN and HSE06 on the channel's crystal in our DFT code (8 atoms): 40 s on 16 vCPUs (AMD EPYC).", "melt, quench and vibrations of the glass with PET-MAD, 5 runs (96 atoms): 981 to 3,598 s each on 4 vCPUs (AMD EPYC, Intel Xeon).", "r²SCAN relaxation of the glass in our DFT code, 5 runs (96 atoms): 207 to 606 s each on 16 vCPUs (AMD EPYC, Intel Xeon).", "levels of the glass in our DFT code, once with HSE06 and twice with dielectric-dependent PBE0, 5 runs (96 atoms): 291 to 704 s each on 16 vCPUs (AMD EPYC, Intel Xeon).", "melt and quench of the insulator on the channel with PET-MAD, 10 runs (219 atoms): 539 to 1,274 s each on 16 vCPUs (Intel Xeon).", "r²SCAN relaxation of the stack in our DFT code, 10 runs (219 atoms): 203 to 470 s each on 16 vCPUs (AMD EPYC, Intel Xeon).", "melt, quench and vibrations of the glass with PET-MAD, with no result as it passed its time limit: 14,404 s on 4 vCPUs (Intel Xeon)."]}